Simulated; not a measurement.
{"formula": "Te", "space_group": "P3_121", "property": "relaxed structure and ground state", "method": {"name": "vdW-DF3-opt2", "program": "VASP 6.6.1", "in_general": "The crystal is relaxed with density functional theory in VASP, a plane-wave PAW code, using vdW-DF3-opt2, a nonlocal van der Waals functional, with spin. DFT starts from a learned potential's guess (PET-MAD or PET-OMat) where that lies near the starting structure, and from the starting structure too where the guess goes far. A few collinear magnetic orders are tried wherever a moment survives, and the relaxation keeps the starting symmetry unless such an order lowers it. All this is at 0 K, for perfectly ordered crystals, without zero-point energy, spin–orbit coupling or a Hubbard U. VASP gives the energies, forces and stresses, and our own optimiser moves the atoms and the cell, with the stress corrected for the finite cutoff.", "as_run": ["These runs have the PAW file Te_sv_GW, which has Te's 4s, 4p and 4d shells in the valence, though most of our runs in VASP freeze those."], "caveats": ["Spin–orbit coupling, which is left out, may narrow or close this gap. In our tests on 257 tellurides, pooled over methods from PBE and r²SCAN to hybrids and G₀W₀, it took 0.2 eV off the gap in the median, and up to 0.6."]}, "structure": {"cell": {"a": 4.417, "c": 5.985}, "sites": [["Te", "3a", 0.2774, 0, "1/3"]], "relaxed_in": "vdW-DF3-opt2", "starting_structure": "a measured one from the Crystallography Open Database", "before_relaxation": {"space_group": "P3_121", "cell": {"a": 4.457, "c": 5.929}, "sites": [["Te", "3a", 0.2633, 0, "1/3"]]}}, "values": {"volume_Å3_per_atom": 33.7, "density_g_per_cm3": 6.29, "formation_energy_eV_per_atom": 0.0, "band_gap_eV": 0.08, "least_direct_gap_eV": 0.09, "magnetic_order": "none"}, "measured": ["Measured at an unlisted temperature: a = 4.457 Å and c = 5.929 Å (Cherin and Unger, Acta Crystallographica 23, 670, 1967; COD 2310839). The relaxed volume is 0.9% smaller. In the measured cell, the relaxed fractional coordinates put every atom within 0.07 Å of its measured place."], "notes_on_the_results": {"notes": ["Relaxed Te: space group P3_121, 3 atoms in the primitive cell, 33.70 Å³ per atom, 6.29 g/cm³", "Neighbours: Te has 6 Te (2 at 2.91 and 4 at 3.43 Å, the nearest two 102° apart).", "The strongest bonds, judged by their lengths, form chains, and the shortest contact between those is Te–Te at 3.43 Å.", "Formation energy: 0.000 eV per atom, from trigonal Te (space group P3_121).", "Magnetism: no moments survive from a start with parallel spins.", "Band gap (vdW-DF3-opt2): 0.08 eV, indirect, from a point near k = (0.33, 0.33, 0.48) to H. At their nearest, the two edges' k-points lie 0.03 Å⁻¹ apart. The least direct gap is 0.09 eV, at a point near k = (0.33, 0.33, 0.49). Spin–orbit coupling, which is left out, may narrow or close this gap. In our tests on 257 tellurides, pooled over methods from PBE and r²SCAN to hybrids and G₀W₀, it took 0.2 eV off the gap in the median, and up to 0.6. Here k is in the reciprocal axes of the conventional cell.", "These runs have the PAW file Te_sv_GW, which has Te's 4s, 4p and 4d shells in the valence, though most of our runs in VASP freeze those."]}, "run_times": {"this_calculation": ["VASP, vdW-DF3-opt2 single point, 2 runs (3 atoms): 31 s (48 k-points, spin-polarised, light settings) and 45 s (288 k-points) on 16 vCPUs (AMD EPYC).", "The learned potential PET-OMat, finite-difference Hessian to precondition DFT's relaxation, 2 runs (3 atoms): 12 to 14 s each on 4 vCPUs (AMD EPYC).", "VASP, vdW-DF3-opt2 relaxation, 2 runs (3 atoms): 3.1 min (100 k-points, 5 steps) and 3.7 min (240 k-points, 4 steps) on 16 vCPUs (AMD EPYC).", "VASP, vdW-DF3-opt2 single point with band energies (3 atoms, 240 k-points, bands at 181 k-points): 3.1 min on 16 vCPUs (AMD EPYC).", "Together these used 3.0 vCPU-hours."]}}